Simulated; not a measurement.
{"formula": "Sc6RhAl2", "space_group": "P-62m", "property": "magnetic ground state among collinear orders", "method": {"name": "r²SCAN", "program": "dft", "known_error": "On metals with no moment on V to Ni or in an f shell in our tests, it told rightly whether a magnet has a net moment or is an antiferromagnet in 4 of 7, gave moments to 7 of 18 that have no magnetic order, and made weak magnets' moments several times too large. Its competing phases and elements may have used any of our builds. Put on one zero, their energies agreed within 0.13 meV per atom in nine of ten, but about one magnetic run in fifty ended in another state."}, "notes": ["The moments are spins alone, and a site's is that within a sphere whose radius is about 0.4 of its atom's shortest bond.", "A label such as Sc1 counts that element's sites, in the structure's order.", "The polarisation is averaged over about 0.1 eV.", "r²SCAN can give a metal moments that are too large, or that the real one lacks, and can choose the wrong order."], "caution": "Some of these results are doubtful; see the notes after them.", "values": {"magnetic_order": "ferromagnetic", "kind_of_order_is_decided_in_this_method": true, "net_moment_μB_per_formula_unit": 2.51, "magnetisation_T": 0.15, "site_moments_μB": {"Sc1": 0.29, "Sc2": 0.14, "Rh": 0.09, "Al": -0.07}, "spin_polarisation_at_fermi_level_percent": 37, "list_of_orders": [{"order": "parallel spins", "energy_meV_per_magnetic_atom": 0}, {"order": "spins opposed in half of the Sc1–Sc1 pairs at 3.47 Å (0.2 μB on Sc)", "energy_meV_per_magnetic_atom": 30}, {"order": "no moments", "energy_meV_per_magnetic_atom": 52}]}, "structure": {"cell": {"a": 8.018, "c": 3.465}, "sites": [["Sc", "3f", 0.3969, 0, 0], ["Sc", "3g", 0.7499, 0, 0.5], ["Rh", "1a", 0, 0, 0], ["Al", "2d", "1/3", "2/3", 0.5]], "relaxed_in": "r²SCAN", "starting_structure": "a calculated one from the Alexandria database"}, "ground_state": {"method": "r²SCAN", "program": "dft", "energy_above_hull_meV_per_atom": 40}, "notes_on_the_results": {"notes": ["By their coarse meshes of k-points, the list's energies can be several meV off.", "This is the lowest state found from eight collinear starts. The list's distances and energies, per magnetic atom, are from rougher runs with fewer k-points, on the structure relaxed from parallel spins. With the two compared states relaxed and with the full k-points, the best other state, which has no moments, lies 45 meV per magnetic atom higher. An order that turns over less often, as with two layers up and two down, or unevenly, as with one spin in four, lies closer to parallel spins, at +28 meV per magnetic atom with the full k-points, but isn't counted as the best other state. The atoms that count as magnetic here are half of the Sc."]}}